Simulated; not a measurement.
{"material": "amorphous Ge₃₁Te₅₀S₁₉", "family": "selector and phase-change alloys", "design": {"base": "Te", "second": "Ge", "second_percent": 31, "third": "S", "third_percent": 19, "fourth": null, "fourth_percent": 0}, "nominal_atomic_percent": {"Ge": 31.0, "S": 19.0, "Te": 50.0}, "method": "A learned potential (a NEP) cooled 6 melts of about 100 atoms (starting temperature 1200 K) at 0.7 K/ps, under 0.3 GPa, and another, PET-MAD, annealed them. r²SCAN+rVV10 then relaxed each glass's atoms and volume at 0 K. The melts were cooled under a load, which was chosen to bring six trial glasses near their measured densities. So fast a quench leaves more disorder than a real glass has, and the composition may really crystallise or unmix. The cells were relaxed in r²SCAN+rVV10 at one k-point, without spin, first by VASP and then more tightly by our DFT code, which moved a cell's atoms by up to 0.26 Å. The density, the neighbours, the spectrum and HSE06's levels are our DFT code's, of the cells as it left them. The moduli, the formation energy and any dielectric constant are VASP's, of the cells as VASP had left them. A cell counts as relaxed if no force is over 0.15 eV/Å. A learned potential proposes how the ions follow a strain or a field, and directions in which it slides are pinned. That can leave one cell's modulus a fifth too high. The moduli are Voigt's averages, an upper bound. Neighbours are counted within 0.4 Å of the sum of their covalent radii but not across four-membered rings, and their means are over the atoms. The mean bond length averages each kind of bond's median. The formation energy is from the elements' crystals and molecules, whose runs had their own cutoff and k-meshes, with no correction. The electrons' responses are plain r²SCAN's. The spectrum is our DFT code's, of independent electrons on a 2×2×2 mesh, with the empty bands raised by HSE06's shift. Tauc's line is fitted where α is 100,000 to 400,000 per cm. The index is at 1550 nm, from that spectrum alone. The index leaves out the defects' absorption, below the Tauc gap or under 0.25 eV in r²SCAN. From that cut up to the foot of the range of Tauc's fit, or to 0.2 eV above the cut if that is higher, ε₂ is capped by a curve of Tauc's form, (1 − cut/E)², which is scaled to meet the spectrum there, so that ε₂ falls to zero with no step. That shape is a choice. The index's standard error holds the cut and the cap still. A nearly gapless cell's index can be a fifth from the others'. The gap between a cell's HSE06 levels is left out where its gap at Γ in r²SCAN+rVV10 is under 0.25 eV, as such a cell may have a lower state with spin. In plain r²SCAN the mean gap of the cells whose HSE06 gaps are given is 0.56 eV at Γ, but 0.47 eV on the spectrum's mesh, so a gap at Γ can overstate a cell's band gap.", "check_against_measurements": {"summary": "Against measurements on chalcogenide films and glasses, this method's mean error, and its root-mean-square error in a change, were: density 3% low and 4% (32 cases, and 1 with no value); Young's modulus 14% low and 20% (32 cases); index 7% high and 11% (18 cases); dielectric constant κ 4% high and 24% (8 cases, and 2 with no value); Tauc gap 22% low and 29% (27 cases). Over amorphous materials of all sorts, they were 1% high and 2% for 50 bond lengths, and 1% high and 13% for 53 coordination numbers. Between like materials the Tauc gap did no better than predicting no change. There were too few cases to judge dielectric constant κ. No formation energy or thermal conductivity was compared. The check didn't have the cap on the spectrum, or our DFT code's relaxation, spectra and levels, so the errors with those are untested.", "properties": {"density": {"bar": "met", "least_change_taken_as_resolved": "10%"}, "Young's modulus": {"bar": "missed, with an error in a change of 20%, against a bar of 13% and 44% for predicting no change", "least_change_taken_as_resolved": "22%"}, "refractive index": {"bar": "missed, with an error in a change of 11%, against a bar of 3.5% and 22% for predicting no change", "least_change_taken_as_resolved": "13%"}, "mean bond length": {"bar": "missed, with an error in a change of 2.7% among films, against a bar of 2% and 22% for predicting no change", "least_change_taken_as_resolved": "4%"}, "mean coordination number": {"bar": "missed, with an error in a change of 13% (15% among films), against a bar of 10% and 69% for predicting no change", "least_change_taken_as_resolved": "17%"}}, "failed": {"Tauc gap, between like materials": "an error in a change of 29%, against a bar of 9% and 24% for predicting no change"}}, "density_g_per_cm3": {"mean": 4.824, "standard_error": 0.02, "cells": 6}, "youngs_modulus_gpa": null, "refractive_index": {"mean": 3.617, "standard_error": 0.043, "cells": 6}, "static_dielectric_constant": {"mean": 19.717, "standard_error": 0.723, "cells": 3}, "tauc_gap_ev": {"mean": 0.764, "standard_error": 0.025, "cells": 6}, "mean_coordination": {"mean": 2.673, "standard_error": 0.011, "cells": 6}, "mean_bond_length_angstrom": {"mean": 2.541, "standard_error": 0.004, "cells": 6}, "formation_energy_ev_per_atom": {"mean": -0.033, "standard_error": 0.002, "cells": 6}, "reuss_lower_bound_on_youngs_modulus_gpa": null, "neighbours": {"Ge": {"Ge": {"number": 0.151, "median_distance_angstrom": 2.504}, "S": {"number": 1.274, "median_distance_angstrom": 2.254}, "Te": {"number": 2.317, "median_distance_angstrom": 2.627}}, "S": {"Ge": {"number": 2.079, "median_distance_angstrom": 2.254}}, "Te": {"Ge": {"number": 1.437, "median_distance_angstrom": 2.627}, "Te": {"number": 0.8, "median_distance_angstrom": 2.806}}}, "spectrum": {"note": "Near and below the gap it includes the defect states that so fast a quench leaves. There one cell's transition can dominate, and so coarse a mesh can exaggerate it.", "photon_energy_ev": [0.3, 0.8, 1.3, 1.8, 2.3, 2.8, 3.3, 3.8], "epsilon_2": [0.0, 1.114, 4.346, 8.286, 10.113, 10.491, 10.152, 9.702]}, "each_cells_hse06_gap_between_levels_at_gamma_ev": [null, 1.027, 0.868, 0.768, 0.772, 0.94], "hse06_shift_of_the_spectrum_ev": 0.355, "each_cells_refractive_index": [3.681, 3.584, 3.74, 3.431, 3.658, 3.599], "notes_on_the_results": {"why_null": "Values of youngs_modulus_gpa and reuss_lower_bound_on_youngs_modulus_gpa that aren't known to be sound are left out.", "remarks": ["Cell 1 gave no response to a field. As VASP had left it, its gap in r²SCAN is under 0.25 eV, which is too narrow for a finite field.", "HSE06's highest filled and lowest empty levels at Γ may be a defect's.", "HSE06's shift is how much further apart it puts the six levels on each side of the gap, on average, than r²SCAN does.", "Tauc's line is fitted to the cells' mean r²SCAN spectrum of independent electrons, raised by HSE06's shift, where α is 100,000 to 400,000 cm⁻¹.", "The cells that have a spectrum have a mean density of 4.824 g/cm³.", "These cells' mean spectrum absorbs at the index's wavelength (α is about 10,000 cm⁻¹, before any cap), so that figure is the real part.", "The index depends on the place and the shape of its cut. With a linear ramp from 0.2 eV below the cut to 0.2 eV above it, in place of the cap, it would be 3.665."]}, "run_times": ["melt and quench on a learned NEP in LAMMPS, and an anneal on PET-MAD-S 1.6, 6 runs (100 atoms): 714 to 814 s each on 4 vCPUs (Intel Xeon).", "r²SCAN+rVV10 relaxation in our DFT code, 6 runs (100 atoms): 87 to 156 s each on 8 vCPUs (AMD EPYC).", "r²SCAN optical spectrum and HSE06 levels in our DFT code, 6 runs (100 atoms): 103 to 240 s each on 16 vCPUs (AMD EPYC, Intel Xeon)."]}